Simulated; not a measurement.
{"formula": "Sr3OsN3", "space_group": "P6_3/m", "property": "refractive index and optical absorption", "method": {"name": "r²SCAN by independent particles, moved to HSE06's gap, without excitons, local fields, phonons or spin–orbit coupling", "program": "dft", "known_error": "We have no test on magnets, and in our tests on 54 other crystals with direct gaps over 1.2 eV, it missed the refractive index measured below the gap by 3% on average."}, "notes": ["In a magnet one shift for all transitions is crude, and those within an ion's own shell, which colour many such crystals, are missing. If p, d or f levels of Os form a band edge, spin–orbit coupling mixes them, which can brighten a weak or forbidden transition, though not one that parity forbids.", "Spin–orbit coupling, which is left out, may change the gap and this spectrum.", "The onsets share the error of HSE06's gap. In our one test on a magnet of a 4d or 5d metal HSE06's gap was about 2 eV wider than the measured one, and in 44 magnetic insulators of 3d metals it missed by 0.7 eV on average.", "The remaining notes are on the crystal's structure and ground state.", "The magnetic orders were compared without spin–orbit coupling, which is strong on Os, and can change which is lowest.", "r²SCAN can choose the wrong magnetic order, or give one to a crystal that really has none."], "caution": "Some of these results are doubtful; see the notes after them.", "structure": {"cell": {"a": 7.769, "c": 5.315}, "sites": [["Sr", "6h", 0.3569, 0.0966, 0.25], ["Os", "2c", "1/3", "2/3", 0.25], ["N", "6h", 0.1072, 0.6897, 0.25]], "relaxed_in": "r²SCAN", "starting_structure": "a calculated one from the Materials Project"}, "values": {"refractive_index_at_long_wavelengths": 4.0, "electronic_permittivity": 16.0, "refractive_index_at_589_nm": 2.01, "refractive_index_at_589_nm_by_polarisation": {"across c": 2.19, "along c": 1.65}, "birefringence_at_long_wavelengths": 0.202, "birefringence_at_589_nm": 0.54, "abbe_number": null, "onset_of_direct_absorption_at_1_per_μm_eV": 0.38, "onset_above_band_gap_eV": 0.17, "onset_of_direct_absorption_at_10_per_μm_eV": 0.59, "direct_absorption_at_589_nm_per_μm": 25, "efficiency_of_an_ideal_solar_cell_0.5_μm_thick_by_direct_absorption_percent": 1.8}, "ground_state": {"method": "r²SCAN", "program": "dft", "energy_above_hull_meV_per_atom": 0, "magnetic_order": "antiferromagnetic"}, "notes_on_the_results": {"notes": ["Every transition is moved up by 0.14 eV, which makes the least direct gap 0.34 eV, as in HSE06. The band gap in HSE06 is 0.21 eV, and without phonons nothing is absorbed between the two.", "The transition across r²SCAN's least direct gap, at A, is weak: its Kane energy 2|p|²/m is 0.61 eV, as a mean over polarisations (0.91 across c and 0.00 along c). That is summed over the 2 transitions within about 0.03 eV of the lowest. The first transition at that point whose mean Kane energy is 1 eV or more lies 1.06 eV higher.", "The polarisations' onsets lie close together: their spread, from where one reaches 1 per μm to where all do, is 0.04 eV.", "Up to 7 eV, the mean ε₂, smoothed by 0.1 eV, has peaks of 14 at 0.7 eV, 11 at 1.3 eV, 6.2 at 4.6 eV and 7.9 at 5.4 eV.", "Light of 589 nm lies above the direct gap, so the index there is the real part of a complex one, which we haven't tested and which can change fast with the wavelength. The mean index doesn't rise from 656 nm to 486, where it is 2.29 and 1.85, so it has no Abbe number.", "Sunlight (AM1.5G) offers 69.0 mA/cm² above the band gap of 0.21 eV, of which a film 500 nm thick on a mirror, with no reflection at its front, absorbs 67.5 by direct transitions. With only the radiative loss of a perfect absorber with that gap, a film's efficiency would be 1.8%.", "HSE06 can hold up moments and open a false gap in a compound of a 4d or 5d metal that is really a metal, as many ruthenates and molybdates are.", "The remaining notes are on the crystal's structure and ground state.", "Calculated moments can open a gap as narrow as this crystal's in one that is really a metal, as r²SCAN's do in TaSe₂, though a real gap may also be wider."]}, "run_times": {"this_property": ["HSE06 single point with band energies, 4 runs (14 atoms, 36 k-points, spin-polarised): from 84 s (bands at 2 k-points) to 2.1 min (bands at 3 k-points) on 16 vCPUs (Intel Xeon), summing to 6.6 min.", "PBEsol+U single point, 4 runs (14 atoms, 12 k-points, spin-polarised): 9 to 19 s each on 4 vCPUs (Intel Xeon), summing to 58 s.", "PBEsol+U search for the lowest filling of the orbitals (14 atoms, 12 k-points, spin-polarised, light settings): 9 s on 4 vCPUs (Intel Xeon).", "r²SCAN single point with independent-particle optics (14 atoms, 175 k-points, 155 bands, k·p interpolation between the k-points, spin-polarised): 1.7 min on 16 vCPUs (Intel Xeon).", "r²SCAN single point with independent-particle optics (14 atoms, 175 k-points, 1 k-point for the optics, 58 empty bands, spin-polarised): 51 s on 16 vCPUs (Intel Xeon).", "Together these used 2.5 vCPU-hours."]}}